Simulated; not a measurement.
{"formula": "PdPuO4", "space_group": "P2_1/c", "property": "a calculation that gave no result", "of": {"calculation": "a fit to the energies of spin orders", "settings": {"transition": "Néel"}}, "method": {"name": "a fit to the energies of spin orders, for the crystal as relaxed in r²SCAN+U (U = 1 eV on Pu)", "program": "The DFT code for the ground state"}, "notes": ["The remaining notes are on the crystal's structure and ground state.", "r²SCAN+U can choose the wrong magnetic order, or give one to a crystal that really has none."], "caution": "The crystal's structure or ground state is in some doubt; see the notes after the results.", "structure": {"cell": {"a": 5.804, "b": 5.108, "c": 6.041, "beta": 116.29}, "sites": [["Pd", "2a", 0, 0, 0], ["Pu", "2d", 0.5, 0, 0.5], ["O", "4e", 0.1506, 0.1842, 0.3423], ["O", "4e", 0.3457, 0.6705, 0.6445]], "relaxed_in": "r²SCAN+U (U = 1 eV on Pu)", "starting_structure": "a calculated one from the Alexandria database"}, "ground_state": {"method": "r²SCAN+U", "program": "dft", "energy_above_hull_meV_per_atom": 164, "magnetic_order": "antiferromagnetic"}, "notes_on_the_results": {"notes": ["The calculation in r²SCAN+U (U = 1 eV on Pu) gave no ordering temperature. The couplings were to be fitted to the energies of collinear orders. 15 runs were made, in cells of up to 24 atoms, of which 5 are left out, for moments that changed their sizes or directions. The k-meshes have 60 to 120 points. The order's distortion, which is averaged out of the structure, is left out of these runs too. It lowers the calculated order, so the model can understate that order's stability and its ordering temperature. That leaves too few to fix the couplings, so there are no values. Spins that turn over or change size with their order don't follow a Heisenberg model.", "The remaining notes are on the crystal's structure and ground state.", "The ground state's moments on plutonium are the spins alone, without the orbital moments that spin–orbit coupling brings. The real moments on plutonium, and their order, may be quite different, or they may vanish.", "In its magnetic order, a distortion shifts atoms by up to 0.02 Å, which is averaged out in the structure that is given.", "The crystal has moments on Pd, which has no U, and in our tests on such compounds the gap in r²SCAN+U was typically a third of HSE06's."]}, "run_times": {"this_calculation": ["r²SCAN+U single point, 13 runs (spin-polarised): from 49 s (12 atoms, 120 k-points) to 3.9 min (24 atoms, 60 k-points) on 16 vCPUs (Intel Xeon), summing to 24 min.", "r²SCAN+U single point, 2 runs (12 atoms, 120 k-points, spin-polarised): 2.1 min each on 4 vCPUs (Intel Xeon).", "Together these used 6.7 vCPU-hours."]}}